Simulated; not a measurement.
{"formula": "LaCoGeSi2", "space_group": "I4mm", "property": "orbital make-up of the electronic states", "method": {"name": "r²SCAN, with Löwdin's projections of the states", "program": "our DFT code", "known_error": "In our tests on 61 crystals, our DFT code and VASP agreed within 0.05 eV on a centre and 1 point on a share nine times in ten, but another choice of orbitals often changes a share by 10 to 60% of itself, and typically moves a centre by 0.1 eV, or by 0.3 for an early metal's d and 0.7 for a metal's p."}, "notes": ["Our DFT code projects the states on free atoms' orbitals, made orthogonal by Löwdin's method, and our own script averages over energy, so counts and shares are approximate.", "A shell's centre is the mean energy of the middle 80% of its filled states, over all its element's atoms, and its marks are the means around their 10% and 90% points. Its count includes its share of the bonds, so a formally empty shell has one too.", "Energies are from the Fermi level, and states are counted down to −12 eV, or −17 for La 5d, Ge 4s, Ge 4p and Si 3p. A shell may have gaps between its marks, so its centre is a mean and needn't be a level. Weight in a distant band can pull a mark far out, and the centre too.", "Densities of states are of both spins, and are converged to about 5%, except beside narrow peaks and in dips. Those at the Fermi level are averaged over about 0.1 eV, so beside a steep edge they take in its tail.", "The rest of the states lies in shells that aren't named, such as most elements' outer s, or in no orbital, as between the atoms. Most metals' empty p shells aren't projected on, so their neighbours' counts and shares take in part of that weight.", "The d shell of La is wide enough to take in part of the neighbours' states, so its weight in the filled states and at the Fermi level can be too high.", "The f shell of La is empty in the free atom, so its count is mixed in from other states, and its weight in the filled states and at the Fermi level depends much on the projection.", "The remaining notes are on the crystal's structure and ground state.", "r²SCAN puts the magnetic metals Cr, Fe and Co too low in energy beside many of their compounds, so one that has been made can seem unstable, most of all where that element is among its competing phases."], "structure": {"cell": {"a": 4.207, "c": 9.795}, "sites": [["La", "2a", 0, 0, 0], ["Co", "2a", 0, 0, 0.334], ["Ge", "2a", 0, 0, 0.5742], ["Si", "4b", 0, 0.5, 0.244]], "relaxed_in": "r²SCAN", "starting_structure": "a calculated one from the Open Quantum Materials Database"}, "values": {"filled_shells": {"La 5d": {"electrons_per_atom": 2.4, "centre_eV": -3.45, "lower_mark_eV": -8.9, "upper_mark_eV": -0.9}, "La 4f": {"electrons_per_atom": 0.2, "centre_eV": -1.9, "lower_mark_eV": -5.9, "upper_mark_eV": -0.2}, "Co 3d": {"electrons_per_atom": 8.0, "centre_eV": -2.02, "lower_mark_eV": -3.7, "upper_mark_eV": -0.9}, "Ge 4s": {"electrons_per_atom": 1.3, "centre_eV": -8.68, "lower_mark_eV": -11.2, "upper_mark_eV": -4.4}, "Ge 4p": {"electrons_per_atom": 2.7, "centre_eV": -3.46, "lower_mark_eV": -8.4, "upper_mark_eV": -1.0}, "Si 3p": {"electrons_per_atom": 2.6, "centre_eV": -3.78, "lower_mark_eV": -8.6, "upper_mark_eV": -1.3}}, "states_at_the_fermi_level_per_eV_per_atom": 0.36, "mean_states_per_eV_per_atom_in_ranges_from_the_fermi_level": {"−1.5 to 0 eV": 0.58, "−0.3 to 0 eV": 0.34, "0 to 0.3 eV": 0.37, "0 to 1.5 eV": 0.38}, "shares_at_the_fermi_level_percent": {"Co 3d": 29, "Ge 4p": 19, "Si 3p": 18, "La 5d": 12, "La 4f": 6, "Ge 4s": 1, "the rest": 14}, "states_at_the_fermi_level_per_eV_per_atom_of_its_element": {"La 5d": 0.23, "La 4f": 0.12, "Co 3d": 0.52, "Ge 4s": 0.013, "Ge 4p": 0.35, "Si 3p": 0.16}}, "ground_state": {"method": "r²SCAN", "program": "our DFT code", "energy_above_hull_meV_per_atom": 44, "magnetic_order": "none"}, "notes_on_the_results": {"notes": ["Within 1.5 eV of the Fermi level the density of states, per eV and atom and averaged over about 0.1 eV, is highest (1.31) at −1.25 eV. It stays above half of that from −2.38 to −1.07 eV, which reaches beyond those 1.5 eV. Within 1.5 eV of the Fermi level it is lowest (0.24) at +0.80 eV."]}, "run_times": {"this_property": ["Our DFT code, r²SCAN single point with density of states (5 atoms, 9×9×9 k-mesh, 17×17×17 k-mesh for the density of states): 56 s on 4 vCPUs (AMD EPYC)."]}}